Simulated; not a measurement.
{"formula": "Tl2CuCrBr6", "space_group": "Fm-3m", "property": "refractive index and optical absorption", "method": {"name": "r²SCAN+U+rVV10 by independent particles, moved to HSE06's gap, without excitons, local fields, phonons or spin–orbit coupling", "program": "dft", "known_error": "We have no test on magnets, and in our tests on 54 other crystals with direct gaps over 1.2 eV, it missed the refractive index measured below the gap by 3% on average."}, "notes": ["In a magnet one shift for all transitions is crude, and those within an ion's own shell, which colour many such crystals, are missing. Its magnetic order, with its orbitals, has less symmetry than the given structure, and so adds to any difference between polarisations. Domains, or warmth, would average that part out. If p, d or f levels of Tl form a band edge, spin–orbit coupling mixes them, which can brighten a weak or forbidden transition, though not one that parity forbids.", "The onsets share the error of HSE06's gap. In our tests on 44 magnetic insulators of 3d metals, HSE06 missed the measured gap, mostly an edge of absorption, by 0.7 eV on average, and was usually too wide.", "The remaining notes are on the crystal's structure and ground state.", "r²SCAN binds monovalent Cu in halides too weakly against divalent Cu and the metal, by 0.3 to 0.5 eV for each Cu atom in our tests against measurement. So it makes the real CuCl, CuBr and CuI unstable, and halides with less Cu too stable.", "In our tests on five chlorides and bromides, the gap in r²SCAN with a U was up to 1.5 eV too narrow.", "r²SCAN+U+rVV10 can choose the wrong magnetic order, or give one to a crystal that really has none."], "caution": "Some of these results are doubtful; see the notes after them.", "structure": {"cell": {"a": 10.228}, "sites": [["Tl", "8c", 0.25, 0.25, 0.25], ["Cu", "4a", 0, 0, 0], ["Cr", "4b", 0.5, 0.5, 0.5], ["Br", "24e", 0.2526, 0, 0]], "relaxed_in": "r²SCAN+U+rVV10 (U = 1 eV on Cr)", "starting_structure": "a calculated one from the Open Quantum Materials Database"}, "values": {"refractive_index_at_long_wavelengths": 2.59, "electronic_permittivity": 6.71, "refractive_index_at_589_nm": 5.44, "abbe_number": null, "onset_of_direct_absorption_at_1_per_μm_eV": 2.03, "onset_above_band_gap_eV": 0.47, "onset_of_direct_absorption_at_10_per_μm_eV": 2.05, "direct_absorption_at_589_nm_per_μm": 50, "efficiency_of_an_ideal_solar_cell_0.5_μm_thick_by_direct_absorption_percent": 16.0}, "ground_state": {"method": "r²SCAN+U+rVV10", "program": "dft", "energy_above_hull_meV_per_atom": 39, "magnetic_order": "antiferromagnetic"}, "notes_on_the_results": {"notes": ["Every transition is moved up by 0.92 eV, which makes the least direct gap 2.03 eV, as in HSE06. The band gap in HSE06 is 1.56 eV, and without phonons nothing is absorbed between the two.", "The transition across r²SCAN+U+rVV10's least direct gap is weak: its Kane energy 2|p|²/m is 0.65 eV, as a mean over polarisations. That is summed over the 2 transitions within about 0.03 eV of the lowest. The first transition at that point whose mean Kane energy is 1 eV or more lies 0.05 eV higher. But absorption is strong just above that gap, so the transition across the least direct gap doesn't describe the edge.", "Up to 9 eV, the mean ε₂, smoothed by 0.1 eV, has 5 peaks, of which the lowest in energy and the most prominent are 17 at 2.2 eV, 2.8 at 4.3 eV, 8.8 at 5.8 eV and 6.4 at 7.5 eV.", "Light of 589 nm lies above the direct gap, so the index there is the real part of a complex one, which we haven't tested and which can change fast with the wavelength. The mean index doesn't rise from 656 nm to 486, where it is 3.58 and 1.22, so it has no Abbe number.", "Sunlight (AM1.5G) offers 26.9 mA/cm² above the band gap of 1.56 eV, of which a film 500 nm thick on a mirror, with no reflection at its front, absorbs 14.0 by direct transitions. With only the radiative loss of a perfect absorber with that gap, a film's efficiency would be 16.0%. With so indirect a gap a real film also absorbs with a phonon's help, as silicon does, and could be far more efficient.", "The order of its spins splits polarisations that the given structure makes alike, so the spread of the onsets is unsure, and the birefringence may owe something to that order.", "The remaining notes are on the crystal's structure and ground state.", "In its magnetic order, a distortion strains the crystal by up to 0.5% and shifts atoms by up to 0.02 Å, which is averaged out in the structure that is given."]}, "run_times": {"this_property": ["HSE06 single point with band energies (20 atoms, 18 k-points, bands at 5 k-points, spin-polarised): 54 s on 16 vCPUs (Intel Xeon).", "r²SCAN+U+rVV10 single point with independent-particle optics (20 atoms, 108 k-points, 207 bands, k·p interpolation between the k-points, spin-polarised): 88 s on 16 vCPUs (Intel Xeon).", "r²SCAN+U+rVV10 single point with independent-particle optics (20 atoms, 108 k-points, 1 k-point for the optics, 41 empty bands, spin-polarised): 49 s on 16 vCPUs (Intel Xeon).", "Together these used 51 vCPU-minutes."]}}